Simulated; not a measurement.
{"formula": "Y4Sb2AsSe", "space_group": "P2/m", "property": "optical response and colour of a metal", "method": {"name": "r²SCAN+rVV10", "program": "dft", "known_error": "In our tests on 21 metals, its reflectance near 633 nm missed the measured one by 4 percentage points in the median, but by 19 to 28 in copper, TiN and AuAl₂, and in an earlier test by 38 in VN."}, "notes": ["The spectrum is that of independent particles, without local fields or spin–orbit coupling. The free electrons' damping isn't calculated, but taken as 0.1 eV. The transitions between bands are smeared by 0.1 eV, and their lifetimes, which would smooth peaks and dips, are left out.", "A reflectance is a flat surface's at normal incidence, and the colour is that of its mirror reflection in daylight. They and ε are means over polarisations. The film is free-standing and has that mean ε, and the sunlight is AM1.5G. The sphere is far smaller than the wavelength, and a value for a range is a mean over photon energy.", "The lowest plasmon is taken as the first energy at which ε₁ rises through zero with an ε₂ under 2, or under 5 if that zero is sharp. The strongest peak of energy loss can lie far higher."], "structure": {"cell": {"a": 7.319, "b": 4.223, "c": 7.333, "beta": 109.36}, "sites": [["Y", "2m", 0.2405, 0, 0.7358], ["Y", "2n", 0.2484, 0.5, 0.2608], ["Sb", "1a", 0, 0, 0], ["Sb", "1e", 0.5, 0.5, 0], ["As", "1f", 0, 0.5, 0.5], ["Se", "1g", 0.5, 0, 0.5]], "relaxed_in": "r²SCAN+rVV10", "starting_structure": "a calculated one from the Alexandria database"}, "values": {"unscreened_plasma_energy_of_free_electrons_eV": 3.67, "polarisation_of_plasmon_and_onset": "none, as they are those of the mean ε", "lowest_plasmon_eV": 0.98, "interband_onset_eV": null, "width_of_clear_window_above_plasmon_eV": 0.03, "reflectance_percent": {"450 nm": 34, "550 nm": 34, "633 nm": 34, "650 nm": 33}, "permittivity_at_633_nm": {"ε1": 8.8, "ε2": 8.1}, "interband_ε2": {"0.5 eV": 2.0, "0.75 eV": 0.49, "1 eV": 0.95, "1.25 eV": 3.9, "1.5 eV": 5.9, "2 eV": 8.1, "3 eV": 10, "5 eV": 9.0}, "colour_CIELAB": {"L*": 65, "a*": 0, "b*": 0, "C*": 0}, "sunlight_absorbed_by_an_opaque_piece_percent": 63, "daylight_through_a_10_nm_film_percent": 42, "width_of_hyperbolic_range_eV": 0.0, "absorption_of_a_small_sphere_in_water_um2_per_um3": {"400 to 700 nm": 11, "700 to 1350 nm": 7.4}, "mean_interband_ε2_from_800_to_2500_nm": 2.4}, "ground_state": {"method": "r²SCAN+rVV10", "program": "dft", "energy_above_hull_meV_per_atom": 23, "magnetic_order": "none"}, "notes_on_the_results": {"notes": ["With the transitions between bands, the lowest plasmon lies at 0.98 eV, where the mean ε₁ rises through zero and ε₂, with the free electrons' part, is 2.2. With such a loss a zero counts only if its width is under a fifth of its energy, and this one's width is 0.12 eV, which depends on the assumed damping.", "Up to 8 eV, the mean ε₂ of the transitions between bands has a local peak of 10 at 3.2 eV. It is already over 1 at 0.3 eV, the lowest energy that is looked at, so no onset is given. But it falls under 1 higher up. Counting only energies below 5 eV, it stays there longest from 0.60 eV, and that stretch ends at 1.01 eV. It stays under 1 from the plasmon up to 1.01 eV, which is a clear window of 0.03 eV, less than the transitions are smeared by.", "Between 0.5 and 5 eV, a small sphere of it in water absorbs with its most prominent peak at 0.90 eV, where its cross-section for each volume is 42 μm² per μm³ and ε is −3.5 + 2.1i for the polarisation that absorbs most. The sphere's plasmon needs ε₁ near −3.5 and a small ε₂.", "From 5.39 eV to 5.55 eV, ε₁ is negative for one polarisation and positive for another. But to count as hyperbolic it has to be larger in size than ε₂ in both, and no such range is 0.05 eV wide. Within that stretch it comes nearest at 5.45 eV, where ε is −0.28 + 8.8i at 39° from a and 0.31 + 9.1i along b."]}, "run_times": {"this_property": ["r²SCAN+rVV10 single point with independent-particle optics (8 atoms, 250 k-points, 133 bands, k·p interpolation between the k-points): 28 s on 16 vCPUs (AMD EPYC)."]}}